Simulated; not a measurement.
{"fragment": "Al(CH3CH(CH2)CH3)(Me-amd)", "formula": "AlC8H18N2", "abbreviations": {"CH3CH(CH2)CH3": "isobutyl, C4H9", "Me-amd": "N,N'-dimethylacetamidinate, C4H9N2"}, "face": "Al₃Sc(111)", "about": "Part of a network of reactions for the thermal atomic layer deposition of Al3Sc on itself. The slab was cut from the crystal at rev-vdW-DF2's lattice (a = 4.094 Å), and is 7.3 Å thick, with its lowest 50% of atoms held and Al and Sc outermost. In rev-vdW-DF2 it had the lowest surface energy of 9 endings of 5 low-index faces that aren't polar, each in its smallest cell, at chemical potentials midway between those of the film's equilibria with its two neighbouring solids. In rev-vdW-DF2's tests of this slab with Cl, CO and an adatom, a finer k-mesh than the energies' moved an energy of adsorption by up to 0.03 eV (2.3%), a wider cell (where the site was the same) by 0.04 eV (2.8%), and more held layers by 0.11 eV (7.6%), where the percentages are of those energies' mean size.", "method": "Plane-wave PAW DFT. rev-vdW-DF2 made the structures and vibrations, from starts that learned potentials proposed, and r²SCAN+rVV10, optB88-vdW and RPBE are single points on those structures. optB88-vdW is close kin to rev-vdW-DF2, so their agreement shows little, and RPBE has no dispersion, so it binds large fragments too weakly. A star marks what is adsorbed. Each fragment is alone in its cell on a clean face, where a film that grows is crowded and rough. Energies are electronic, with no zero-point energy unless they say so. The slab is Al84Sc28, with its lowest 56 atoms held, in a cell of 2.03 nm² by 27.5 Å, with a dipole correction. Its k-mesh is 2×2 shifted for structures and 2×2 shifted for energies, which are extrapolated from a Gaussian smearing of 0.2 eV. Each energy had a search for lower electronic states. rev-vdW-DF2's also tested for a magnet, and the other methods have spin only where it found one. Free molecules and solids were relaxed in rev-vdW-DF2 too, in cells and meshes of their own, and each method has one cutoff for them and the slab. Atoms count as bonded within 1.22 times the sum of their covalent radii plus 0.1 Å, and hollows of different stacking aren't told apart. Wavenumbers are with the slab held still, so by the reduced mass the stretch of a bond to one of its atoms is too low, by up to about half where that atom is much the lighter.", "search": "The learned potential PET-MAD relaxed 112 starts, which were made by docking it at random sites. It then tried 96 changes to the lowest. Another learned potential relaxed 144 more starts. DFT relaxed 4 of the proposed structures.", "known_errors": ["Against 9 binding energies of H, O and small molecules on Ru, Rh and Ir, derived from measurements, the mean absolute error was 0.33 eV (29% of the mean size) in rev-vdW-DF2, 0.49 (43%) in r²SCAN+rVV10, 0.33 (29%) in optB88-vdW and 0.29 (25%) in RPBE. In rev-vdW-DF2, all of them were too strong. RPBE's error is mostly that of NH₃ and two alkanes, which it binds too weakly or not at all. In rev-vdW-DF2, 7 differences between them of over 0.2 eV (0.61 on average) were 25% off, and 100% had the right sign. So rev-vdW-DF2 missed our pass mark (0.2 eV and 25%, with differences under 50% off and 85% right in sign). Trends between faces are barely tested. No measured case had a halogen, a precursor or a large ligand, or was on Mo or a compound.", "In all 26 whole reactions that were checked against tabulated enthalpies (of metal halides, carbonyls and RuO₄), all four methods put the way from the gaseous precursor to the film too far uphill, by a mean 1.6 to 1.9 eV a molecule (47% to 57% of the mean size). Their spread doesn't show this error, and how it's shared among the steps is unknown.", "A random 75 early fragments were searched again, about three times as hard and from another seed. In rev-vdW-DF2 that found a state over 0.1 eV lower (3% of a mean formation energy) in 6 of them, by at most 0.8 eV. The larger ones among them had had about 50 to 65 starts on PET-MAD, where later ones have 112."], "first_starts_that_became_something_else_on_PET-MAD": {"Al(CH3CH(CH2)CH3)(CH3CNCH3)(CH3N)*": 1}, "formation_energy_eV": {"reaction": "Al(solid) + 8 CH4(g) + 2 NH3(g) → Al(CH3CH(CH2)CH3)(Me-amd)* + 10 H2(g)", "rev-vdW-DF2": 4.46, "r²SCAN+rVV10": 5.32, "optB88-vdW": 4.12, "RPBE": 7.48, "range": "3.36 eV, 63% of their mean size (1.20 eV without RPBE)", "signs": "agree"}, "in_rev-vdW-DF2": {"bonded": "Al to 2 Al and 1 Sc; N to 1 Sc", "bonds_to_the_slab_Å": {"Al1–Al(s)": [2.75, 2.85], "Al1–Sc(s)": [3.02], "N19–Sc(s)": [2.46]}, "own_bonds_Å": {"Al1–C2": 1.99, "C2–C5": 1.53, "C5–C7": 1.53, "C5–C11": 1.53, "Al1–N19": 2.0, "C15–N19": 1.47, "Al1–C20": 2.42, "N19–C20": 1.38, "C20–C21": 1.49, "Al1–N25": 1.99, "C20–N25": 1.31, "N25–C26": 1.45}, "bader_charge_e": -0.07, "bader_charges_e": {"Al1": 1.62, "C2": -0.66, "C5": 0.09, "C7": 0.01, "C11": 0.02, "C15": 0.32, "N19": -1.36, "C20": 0.95, "C21": 0.01, "N25": -1.35, "C26": 0.34}, "work_function_eV": {"clean": 4.43, "with_it": 3.8}, "d_band_centre_of_the_bonded_atoms_when_clean_eV": 1.96, "largest_move_of_a_slab_atom_Å": 0.25, "wavenumbers_cm-1": "36 42 53 65 72 78 87 88 101 113 118 142 162 171 214 225 241 252 267 275 306 318 332 377 405 435 535 563 599 614 637 782 808 888 932 934 939 993 999 1032 1046 1080 1097 1113 1133 1136 1152 1180 1182 1262 1271 1310 1343 1348 1361 1382 1390 1401 1410 1420 1426 1433 1434 1436 1439 1442 1445 1449 1559 2716 2878 2891 2895 2912 2919 2921 2935 2946 2959 2972 2984 2990 2995 2996 3002 3022 3036", "poses_and_their_eV_above_it_on_the_structures_mesh": [["Al to 2 Al and 1 Sc; N to 1 Sc", 0.0], ["Al to 2 Al and 1 Sc; N to 1 Sc; C to 1 Al and 1 Sc; N to 1 Al", 0.07], ["Al to 2 Al and 1 Sc; N to 1 Sc", 0.08]], "structure_Å": "Al1 0.00 0.00 2.25; C2 -0.31 -1.51 3.51; H3 -0.33 -1.07 4.53; H4 0.62 -2.11 3.46; C5 -1.53 -2.43 3.34; H6 -1.57 -2.75 2.27; C7 -2.83 -1.68 3.63; H8 -2.84 -1.31 4.67; H9 -3.71 -2.33 3.50; H10 -2.95 -0.81 2.96; C11 -1.42 -3.70 4.19; H12 -0.51 -4.26 3.94; H13 -2.29 -4.36 4.03; H14 -1.38 -3.44 5.26; C15 -2.07 2.27 3.11; H16 -2.91 1.73 2.65; H17 -2.25 3.35 2.93; H18 -2.10 2.08 4.20; N19 -0.82 1.80 2.51; C20 0.35 2.23 3.12; C21 0.53 3.59 3.71; H22 -0.16 4.32 3.25; H23 0.33 3.56 4.80; H24 1.56 3.94 3.57; N25 1.24 1.27 3.14; C26 2.61 1.45 3.57; H27 3.15 2.19 2.94; H28 2.67 1.78 4.62; H29 3.14 0.49 3.48; Sc(s) -0.75 1.94 0.06; Al(s) -1.33 -0.91 -0.10; Al(s) 1.48 0.04 -0.07"}, "run_times": ["a search for a fragment's poses with the learned potential PET-MAD (141 atoms): 1,254 s on 16 vCPUs (AMD EPYC).", "relaxations with a learned potential, and not DFT (141 atoms): 35 s on one shared H100.", "rev-vdW-DF2 relaxation of a slab, 5 runs (112 to 141 atoms): 53 to 524 s each on 16 vCPUs (AMD EPYC, Intel Xeon).", "rev-vdW-DF2 single point on a slab, with a search for lower electronic states, 4 runs (112 to 141 atoms): 47 to 505 s each on 16 vCPUs (AMD EPYC).", "r²SCAN+rVV10 single point on a slab, with a search for lower electronic states, 2 runs (112 to 141 atoms): 153 to 232 s each on 16 vCPUs (AMD EPYC, Intel Xeon).", "optB88-vdW single point on a slab, with a search for lower electronic states, 2 runs (112 to 141 atoms): 37 to 97 s each on 16 vCPUs (AMD EPYC, Intel Xeon).", "RPBE single point on a slab, with a search for lower electronic states, 2 runs (112 to 141 atoms): 37 to 98 s each on 16 vCPUs (AMD EPYC, Intel Xeon).", "rev-vdW-DF2 force constants of an adsorbate by finite differences in the DFT code, 5 runs (141 atoms): 868 to 1,864 s each on 16 vCPUs (AMD EPYC, Intel Xeon)."]}